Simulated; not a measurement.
{"formula": "K2PaPuO6", "space_group": "P4/mmm", "property": "relaxed structure and formation energy", "method": {"name": "r²SCAN+U (U = 1 eV on Pu)", "program": "dft", "known_error": "On 18 oxides and halides of Np and Pu in our tests, each left out of the fit of its elements' energies, it missed measured formation enthalpies by 0.04 eV per atom on average, but, partly against estimated enthalpies, it put some halides 0.05 to 0.27 too low."}, "notes": ["A learned potential took the relaxation's first steps, and DFT finished it. No distortion of lower symmetry was looked for, except any that an order of spins or orbitals brings, so the crystal may be unstable against one.", "The values with spin–orbit coupling rest on a further run, with no atom moved and the spins started along c. All the others leave it out.", "The hull is built from a list of measured and predicted phases of these elements, in the same method. Most of those were relaxed by a learned potential and then loosely by DFT, which in a few left the potential's cell as it was.", "The energies of the metals with a U, and of O₂, F₂ and Cl₂, each have a shift that is fitted to measured formation enthalpies.", "The density takes Pu's mass number as 244.", "A label such as O1 counts that element's sites, in the structure's order.", "The formation energy is relative to bcc K, tetragonal Pa, Pu's fitted energy and O₂'s fitted energy.", "Our list of phases has no other structure of this formula, so none was compared.", "Few compounds of Pa have been made, so a missing competing phase is likelier than usual.", "The moments on plutonium are the spins alone, without the orbital moment, which opposes the spin and is usually as large or larger. The real moments on plutonium, and their order, may be quite different, or they may vanish.", "Protactinium and plutonium have no stable isotopes, so this crystal is radioactive.", "Its gap is called direct or indirect in the zone of the magnetic cell, which is twice as large as the crystal's primitive cell and folds its bands.", "The formation energy isn't corrected for spin–orbit coupling.", "In our tests on NpO₂ and PuO₂, the gap in r²SCAN+U was 0.9 to 1.4 eV too narrow (against the measured gaps in McCleskey et al., J. Appl. Phys. 113, 013515, 2013).", "With spin–orbit coupling a gap in r²SCAN+U is usually too narrow, so it needn't be nearer the real one than the gap without.", "r²SCAN+U can choose the wrong magnetic order, or give one to a crystal that really has none."], "caution": "Some of these results are doubtful; see the notes after them.", "structure": {"cell": {"a": 4.314, "c": 8.613}, "sites": [["K", "2g", 0, 0, 0.2591], ["Pa", "1c", 0.5, 0.5, 0], ["Pu", "1d", 0.5, 0.5, 0.5], ["O", "2e", 0, 0.5, 0.5], ["O", "2f", 0, 0.5, 0], ["O", "2h", 0.5, 0.5, 0.2536]], "relaxed_in": "r²SCAN+U (U = 1 eV on Pu)", "before_relaxation": {"source": "a calculated one from the Alexandria database", "space_group": "P4/mmm", "cell": {"a": 4.333, "c": 8.677}, "sites": [["K", "2g", 0, 0, 0.2597], ["Pa", "1c", 0.5, 0.5, 0], ["Pu", "1d", 0.5, 0.5, 0.5], ["O", "2e", 0, 0.5, 0.5], ["O", "2f", 0, 0.5, 0], ["O", "2h", 0.5, 0.5, 0.2538]]}}, "values": {"formation_energy_eV_per_atom": -3.114, "energy_above_hull_meV_per_atom": 15, "band_gap_eV": 1.88, "gap_is_direct": true, "least_direct_gap_eV": 1.88, "density_g_per_cm3": 6.73, "volume_Å3_per_atom": 16.03, "magnetic_order": "antiferromagnetic", "kind_of_order_is_decided_in_this_method": true, "net_moment_μB_per_formula_unit": 0.0, "band_gap_with_spin_orbit_eV": 1.38, "dimensions_of_bonding": 3, "is_polar": false, "nearest_neighbours_Å": {"Pu–O": 2.12, "Pa–O": 2.16, "K–O": 2.99}, "neighbours": {"K": "12 O (4 at 2.99, 4 at 3.05 and 4 at 3.10 Å) [KO₁₂ cuboctahedron]", "Pa": "6 O (4 at 2.16 and 2 at 2.18 Å) [PaO₆ octahedron]", "Pu": "6 O (2 at 2.12 and 4 at 2.16 Å) [PuO₆ octahedron]", "O1": "2 Pu at 2.16 Å (180° apart) and 4 K at 2.99 Å", "O2": "2 Pa at 2.16 Å (180° apart) and 4 K at 3.10 Å", "O3": "1 Pu at 2.12 Å, 1 Pa at 2.18 Å and 4 K at 3.05 Å"}, "shortest_distances_of_other_pairs_Å": {"K–Pu": 3.69, "K–Pa": 3.78}, "lowest_mixture_of_other_formulas": [{"formula": "KPaO3", "space_group": "Pm-3m", "share_of_atoms": 0.5, "formation_energy_eV_per_atom": -3.456, "structure_is_from": "the Materials Project"}, {"formula": "K2PuO4", "space_group": "I4/mmm", "share_of_atoms": 0.35, "formation_energy_eV_per_atom": -2.456, "structure_is_from": "the Materials Project"}, {"formula": "PuO2", "space_group": "Fm-3m", "share_of_atoms": 0.15, "formation_energy_eV_per_atom": -3.613, "structure_is_from": "the Materials Project"}], "energy_above_that_mixture_meV_per_atom": 15}, "notes_on_the_results": {"notes": ["Through its 6 O, Pa shares corners with 4 Pa (Pa–O–Pa 180°) and 2 Pu. Through its 6 O, Pu shares corners with 2 Pa and 4 Pu (Pu–O–Pu 180°). That count leaves out K.", "Occupations of the f shells' natural orbitals, out of 1 for each spin, with U = 1 eV on Pu: Pu, majority 0.98 × 3, 0.33, 0.30 × 2, 0.00 and minority 0.22, 0.19 × 2, 0.08 × 3, 0.00. These 5f orbitals are found without spin–orbit coupling, which would mix them, so the real states are combinations of them.", "The electrons with a U may settle in several states, and this is the lowest that a search found in this cell."]}, "run_times": {"relaxation_and_ground_state": ["The learned potential PET-OMat, first guess at the structure, which DFT may not use (10 atoms): 9 s on 4 vCPUs (AMD EPYC).", "r²SCAN+U single point, 16 runs: from 12 s (10 atoms, 75 k-points, light settings) to 81 s (10 atoms, 64 k-points, spin-polarised) on 4 vCPUs (Intel Xeon), summing to 12 min.", "r²SCAN+U single point (20 atoms, 147 k-points, spin-polarised): 32 s on 16 vCPUs (Intel Xeon).", "r²SCAN+U search for the lowest filling of the orbitals, 2 runs (spin-polarised, light settings): 24 s (20 atoms, 9 k-points) and 1.9 min (10 atoms, 18 k-points) on 4 vCPUs (Intel Xeon).", "r²SCAN+U relaxation (10 atoms, 64 k-points, spin-polarised, 7 steps): 2.0 min on 4 vCPUs (Intel Xeon).", "r²SCAN+U single point with band energies, 2 runs (20 atoms, 147 k-points, spin-polarised): 35 s (bands at 41 k-points) and 63 s (bands at 23 k-points) on 16 vCPUs (Intel Xeon).", "r²SCAN+U single point with band energies (20 atoms, 32 k-points, bands at 8 k-points, spin-polarised): 87 s on 4 vCPUs (Intel Xeon).", "r²SCAN+U+SOC single point with band energies, 2 runs (20 atoms, 32 k-points): 2.6 min (bands at 8 k-points) and 8.0 min (with a search for the band edges over many further k-points) on 16 vCPUs (Intel Xeon).", "Together these used 4.6 vCPU-hours."]}}